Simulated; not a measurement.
{"formula": "Hf3RhN", "space_group": "Cmcm", "property": "orbital make-up of the electronic states", "method": {"name": "r²SCAN, with Löwdin's projections of the states", "program": "our DFT code", "known_error": "In our tests on 61 crystals, our DFT code and VASP agreed within 0.05 eV on a centre and 1 point on a share nine times in ten, but another choice of orbitals often changes a share by 10 to 60% of itself, and typically moves a centre by 0.1 eV, or by 0.3 for an early metal's d and 0.7 for a metal's p."}, "notes": ["Our DFT code projects the states on free atoms' orbitals, made orthogonal by Löwdin's method, and our own script averages over energy, so counts and shares are approximate.", "A shell's centre is the mean energy of the middle 80% of its filled states, over all its element's atoms, and its marks are the means around their 10% and 90% points. Its count includes its share of the bonds, so a formally empty shell has one too.", "What a shell has below the lowest energy that is counted, as in the 2s bands of N, O and F, is left out, so its count can be short.", "Energies are from the Fermi level, and states are counted down to −12 eV. A shell may have gaps between its marks, so its centre is a mean and needn't be a level. Weight in a distant band can pull a mark far out, and the centre too.", "Densities of states are of both spins, and are converged to about 5%, except beside narrow peaks and in dips. Those at the Fermi level are averaged over about 0.1 eV, so beside a steep edge they take in its tail.", "The rest of the states lies in shells that aren't named, such as most elements' outer s, or in no orbital, as between the atoms. Most metals' empty p shells aren't projected on, so their neighbours' counts and shares take in part of that weight.", "These states are calculated without spin–orbit coupling, which would split Hf 5d."], "values": {"filled_shells": {"Hf 5d": {"electrons_per_atom": 2.8, "centre_eV": -2.55, "lower_mark_eV": -5.7, "upper_mark_eV": -0.4}, "Rh 4d": {"electrons_per_atom": 8.2, "centre_eV": -3.22, "lower_mark_eV": -4.1, "upper_mark_eV": -1.9}, "N 2p": {"electrons_per_atom": 4.1, "centre_eV": -5.23, "lower_mark_eV": -6.5, "upper_mark_eV": -3.0}}, "states_at_the_fermi_level_per_eV_per_atom": 0.43, "mean_states_per_eV_per_atom_in_ranges_from_the_fermi_level": {"−1.5 to 0 eV": 0.61, "−0.3 to 0 eV": 0.42, "0 to 0.3 eV": 0.47, "0 to 1.5 eV": 0.55}, "shares_at_the_fermi_level_percent": {"Hf 5d": 62, "Rh 4d": 23, "N 2p": 2, "the rest": 13}, "states_at_the_fermi_level_per_eV_per_atom_of_its_element": {"Hf 5d": 0.45, "Rh 4d": 0.5, "N 2p": 0.043}}, "structure": {"cell": {"a": 3.229, "b": 11.462, "c": 8.767}, "sites": [["Hf", "4c", 0, 0.0557, 0.25], ["Hf", "8f", 0, 0.3701, 0.0594], ["Rh", "4c", 0, 0.7465, 0.25], ["N", "4a", 0, 0, 0]], "relaxed_in": "r²SCAN", "starting_structure": "a calculated one, made by putting other elements into a structure from the Materials Project or the Crystallography Open Database and relaxing it with the learned potential PET-OMat"}, "ground_state": {"method": "r²SCAN", "program": "our DFT code", "energy_above_hull_meV_per_atom": 0, "magnetic_order": "none"}, "notes_on_the_results": {"notes": ["Within 1.5 eV of the Fermi level the density of states, per eV and atom and averaged over about 0.1 eV, is highest (0.88) at −0.45 eV. It stays above half of that from −1.73 to −0.18 eV, which reaches beyond those 1.5 eV. Within 1.5 eV of the Fermi level it is lowest (0.39) at −0.10 eV."]}, "run_times": {"this_property": ["Our DFT code, r²SCAN single point with density of states (10 atoms, 484 k-points, 3,528-point k-mesh for the density of states): 53 s on 16 vCPUs (AMD EPYC)."]}}